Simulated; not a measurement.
{"formula": "Sr2FeCrO6", "space_group": "P1", "property": "band gap and magnetic moments under pressure", "method": {"name": "r²SCAN+U (U = 2.5 eV on Fe and 1 eV on Cr), from cells of slightly less and more volume with the shape and atoms relaxed, at 0 K", "program": "dft", "known_error": "In our tests of r²SCAN on nine mostly stiff crystals without moments, the gap's dE/d ln V was on average 1.0 eV from the measured one and its dE/dP 7 meV per GPa, though a soft crystal's error per GPa can be many times that, and those tests say nothing of a magnet's slopes."}, "notes": ["The remaining notes are on the crystal's structure and ground state.", "In our tests on oxides, the gap in r²SCAN with a U missed measured ones by 0.5 eV on average, and was about as often too wide as too narrow.", "r²SCAN+U can choose the wrong magnetic order, or give one to a crystal that really has none.", "With a U, an order of the d orbitals can distort a crystal far more than it really does."], "caution": "Some of these results are doubtful; see the notes after them.", "values": {"gap_slope_with_pressure_meV_per_GPa": null, "gap_slope_with_log_volume_eV": null, "least_direct_gap_slope_with_log_volume_eV": null, "log_moment_slope_with_log_volume": null, "hydrostatic_bulk_modulus_GPa": null}, "structure": {"cell": {"a": 5.433, "b": 5.433, "c": 5.442, "alpha": 118.97, "beta": 118.97, "gamma": 91.7}, "sites": [["Sr", "1a", 0, 0, 0], ["Sr", "1a", 0.4989, 0.5003, 0.9994], ["Fe", "1a", 0.7516, 0.2527, 0.5066], ["Cr", "1a", 0.2552, 0.7546, 0.5091], ["O", "1a", 0.0084, 0.0005, 0.4976], ["O", "1a", 0.0123, 0.5223, 0.5046], ["O", "1a", 0.4595, 0.957, 0.4461], ["O", "1a", 0.4882, 0.501, 0.4922], ["O", "1a", 0.5014, 0.9999, 0.9755], ["O", "1a", 0.9798, 0.4833, 0.9935]], "relaxed_in": "r²SCAN+U (U = 2.5 eV on Fe and 1 eV on Cr)", "starting_structure": "a calculated one from the Alexandria database"}, "ground_state": {"method": "r²SCAN+U", "program": "dft", "energy_above_hull_meV_per_atom": 70, "band_gap_eV": 0.49, "magnetic_order": "antiferromagnetic"}, "notes_on_the_results": {"notes": ["Under pressure the cell's shape doesn't follow smoothly, so the numbers that follow may be far off, and don't count as results. With 2% less and more volume (steps of 0.02 in ln V), and the shape and atoms relaxed, in the same magnetic order, the pressure changes by +4.22 and −3.55 GPa, which is a bulk modulus of 194 GPa. Each 1% of volume changes a by 0.23%, b by 0.25% and c by 0.59%, and the angles too. The r²SCAN+U gap changes by +11 meV when squeezed and by −4 meV when stretched, so dE/d ln V is −0.36 eV and dE/dP is 1.9 meV per GPa. The least direct gap changes by +4 meV when squeezed and by +3 meV when stretched, so its dE/d ln V is −0.05 eV and its dE/dP is 0.2 meV per GPa. The integral of the spin density's size, which is 0.60 μB per atom, changes by −0.35% when squeezed and by +0.37% when stretched, so d ln m/d ln V is 0.18.", "The remaining notes are on the crystal's structure and ground state.", "The crystal's structure is within 0.1 Å of space group Cm.", "The crystal's relaxation began in space group I4/mmm with 10 atoms in the primitive cell, and didn't keep that symmetry."]}, "run_times": {"this_property": ["r²SCAN+U relaxation in a fixed cell, 11 runs (20 atoms, 196 k-points, spin-polarised): from 46 s (1 step) to 8.3 min (9 steps) on 16 vCPUs, summing to 52 min.", "r²SCAN+U single point with band energies, 3 runs (20 atoms, 196 k-points, spin-polarised): from 58 s (bands at 55 k-points) to 82 s (bands at 54 k-points) on 16 vCPUs (Intel Xeon), summing to 3.6 min.", "Together these used 15 vCPU-hours."]}}